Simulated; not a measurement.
{"property": "formation energy and charge levels of a defect in a 2D semiconductor or insulator", "host": "monolayer phosphorene (black phosphorus)", "formula": "P", "defect": "Re on a site of P", "symbol": "Re_P", "series": ["Atoms on a site of P, in monolayer phosphorene, with what is put in changing", "Monolayers with Re on the site of an atom, with the host changing"], "method": "Plane-wave PAW DFT in our DFT code, on a free-standing monolayer that repeats only in its plane, with no symmetry and no vibrations. r²SCAN+rVV10 made 97 rough relaxations in a cell of 48 sites at one k-point, from different sites, remade bonds, random moves and net spins, and from the lowest neutral shapes among 120 relaxations in a learned potential. The search had no starts from the learned potential PET-MAD. In 3,051 other cases its starts gave a neutral form over 0.1 eV (4% of a typical gap) below the other first starts' in 1.0%, and such a form of another defect in 2.4%. That test covered only neutral states. r²SCAN+rVV10 relaxed the lowest few at each charge in the main cell of 144 sites at Γ, and HSE06, which has no dispersion here, relaxed the lowest few of those, and each charge's shape at the next. r²SCAN+rVV10 also tried HSE06's lowest. rev-vdW-DF2 relaxed only r²SCAN+rVV10's lowest, or failing that HSE06's. Each of these three functionals has its own lattice, which is held. Forces were brought under 0.025 eV/Å. The charges from −2 to +2 were tried. The screened hybrid is a single point on HSE06's structure. It is r²SCAN with a share of exact exchange that follows the sheet's calculated screening, from 7% at short range to 100% at long range. Spin–orbit coupling is only in the values that name it, which are single points with any moment along the normal. Each listed charge's lowest state in the main cell was tested by our DFT code's search for lower electronic states. A charged cell is corrected to a lone defect by our own form of the dielectric-slab correction (after Komsa and others, Phys. Rev. X 4, 031044), with r²SCAN+rVV10's static polarisabilities and the far atoms' potentials.", "lab_check_and_known_error": "This kind missed its lab check for levels, sites and ionisation energies, and passed it for the type of doping. The levels were measured by tunnelling in Mo and W dichalcogenides on substrates, while these sheets are free, and are themselves uncertain by 0.1 to 0.35 eV. With spin–orbit shifts added, HSE06's one-electron levels missed 21 measured depths by 0.30 eV on average (14% of the gap, against a mark of 10%), mostly by being shallower, and ordered 87% of clearly different pairs rightly. Its charge transition levels missed 12 by 0.29 eV (15%), the screened hybrid's by 0.27 (14%), and both ordered only 55% rightly. HSE06 had the measured type of doping in 24 of 26 cases, and the site, shape or spin in 10 of 14, some of them measured on thicker crystals, and two hosts' ionisation energies missed by 3% on average. Before doubtful measurements were set aside those were 25 of 29, 10 of 15 and, for three hosts, 6%. No formation energy was checked against a measurement. In r²SCAN+rVV10, and mostly in Mo and W dichalcogenides, a cell about twice as large moved formation energies and levels by 0.02 eV on average (under 1% of the mean energy or gap), though a shallow carrier's can move by 0.2. In that functional VASP repeated 49 formation energies to 0.02 eV on average (0.7% of their mean size), and 99 levels to under 0.01 eV (0.3% of the gap). In 59 cases from across this kind, a search with three times the starts found an HSE06 state that was over 0.1 eV lower (4% of a typical gap) at 10 of 195 charges, by up to 0.85 eV, though at none in a Mo or W dichalcogenide.", "definitions": "A defect counts as named while its guests stay near their sites and no other atom leaves its own by most of a bond. Other defects of the same atoms, such as swaps, weren't searched in full. Charge transition levels are thermodynamic, between the lowest shapes and spins found at each charge, and include the weakly screened energy of charging a sheet in vacuum. Of the band gaps, only the screened hybrid's and G₀W₀'s have that energy too, so a level just beyond another method's edge (a negative depth) can be inside a free sheet's gap. The screened hybrid's depths can be a few tenths of an eV too large, as its gap is mostly wider than G₀W₀'s and lacks spin–orbit coupling. A substrate or a dielectric would narrow the gap, and make donors and acceptors shallower. A carrier spreads over the cell if its mean weight on the outer half of the atoms is over 60% of that on all. A charge that is only such a carrier isn't counted, and a method that doesn't hold a charge has no value for its levels. A defect that is positive at mid-gap acts as a donor, and one that is negative as an acceptor, while a neutral one may still be a deep trap. There two charges are given where a level lies within 0.1 eV, and a neutral defect's spread carrier counts as given up. The screening length is 2π times the in-plane polarisability. One-electron levels are Kohn–Sham eigenvalues above that method's valence band, aligned by the far atoms with no charge correction. They're among the ten bands on either side of the last filled one, less those that spread over the cell. Without spin or spin–orbit coupling each holds two electrons. HSE06's solid reservoirs have r²SCAN+rVV10's cells, which are scaled to its own minimum unless they hold layers, chains or molecules. In a limit that is rich in one of the host's elements, the monolayer sets the other's, and no further compound is considered. A method in which the monolayer is unstable against its elements has no such limits. Heights count from the bent sheet, and nearest atoms are in Å from the defect's middle, with z along the normal. Moments are Hirshfeld's. A small v is a vacancy.", "notes": ["HSE06 suits metals poorly, so its formation energies that rest on metallic Re are less sure, though the levels don't rest on that. In HSE06, r²SCAN+rVV10 and rev-vdW-DF2 that metal has a cohesion of about 6.8, 8.0 and 8.1 eV an atom.", "Re_P(+1) bends or strains the whole cell, so its energy depends on the cell's size.", "Re_P(0) has another spin within 0.05 eV in HSE06, so its spin is undecided.", "Re_P(-2) fits the model of its charge poorly, so its correction is less sure.", "In HSE06 the level to the charge +2 lies well inside the valence band, and isn't listed."], "host_values": {"lattice_constants_Å": {"HSE06": [3.284, 4.583], "r²SCAN+rVV10": [3.288, 4.587], "rev-vdW-DF2": [3.309, 4.541]}, "bonds_in_HSE06_Å": {"P–P": [2.2, 2.23]}, "band_gap_eV": {"HSE06": 1.6, "screened hybrid": 2.15, "r²SCAN+rVV10": 1.03, "rev-vdW-DF2": 0.78, "r²SCAN+rVV10 with spin–orbit coupling": 1.03, "G₀W₀ from r²SCAN, on HSE06's structure": 2.18}, "valence_band_from_the_vacuum_eV": {"HSE06": -5.46, "screened hybrid": -5.76, "r²SCAN+rVV10": -5.2, "rev-vdW-DF2": -5.16, "r²SCAN+rVV10 with spin–orbit coupling": -5.2}, "static_screening_length_in_r²SCAN+rVV10_Å": 32.4}, "formation_energy_when_neutral_eV": {"caution": "Some of these results are doubtful; see the notes after them.", "from hcp Re and black P": {"HSE06": 2.5, "r²SCAN+rVV10": 2.62, "rev-vdW-DF2": 2.55}, "with P from the monolayer itself": {"HSE06": 2.51, "r²SCAN+rVV10": 2.71, "rev-vdW-DF2": 2.65}, "notes_on_the_results": {"caution": ["The defect bends or strains the whole cell, so its energies depend on the cell's size, and a substrate would change them."]}}, "charge_with_the_Fermi_level_at_mid_gap": {"HSE06": "0", "screened hybrid": "0", "r²SCAN+rVV10": "0", "rev-vdW-DF2": "0"}, "charges_stable_within_the_gap": {"HSE06": [0, -1], "screened hybrid": [1, 0, -1]}, "charge_transition_levels": [{"transition": "(+1/0)", "from_the_vacuum_eV": {"HSE06": -5.58, "screened hybrid": -5.58, "r²SCAN+rVV10": -5.46, "rev-vdW-DF2": -5.31, "r²SCAN+rVV10 with spin–orbit coupling": -5.43}, "above_the_valence_band_eV": {"HSE06": -0.12, "screened hybrid": 0.18, "r²SCAN+rVV10": -0.26, "rev-vdW-DF2": -0.15, "r²SCAN+rVV10 with spin–orbit coupling": -0.24}, "below_the_conduction_band_eV": {"HSE06": 1.72, "screened hybrid": 1.98, "r²SCAN+rVV10": 1.29, "rev-vdW-DF2": 0.93, "r²SCAN+rVV10 with spin–orbit coupling": 1.27}}, {"transition": "(0/-1)", "from_the_vacuum_eV": {"HSE06": -4.23, "screened hybrid": -4.26, "r²SCAN+rVV10": -4.3, "rev-vdW-DF2": -4.49, "r²SCAN+rVV10 with spin–orbit coupling": -4.32}, "above_the_valence_band_eV": {"HSE06": 1.23, "screened hybrid": 1.49, "r²SCAN+rVV10": 0.9, "rev-vdW-DF2": 0.67, "r²SCAN+rVV10 with spin–orbit coupling": 0.88}, "below_the_conduction_band_eV": {"HSE06": 0.37, "screened hybrid": 0.66, "r²SCAN+rVV10": 0.13, "rev-vdW-DF2": 0.11, "r²SCAN+rVV10 with spin–orbit coupling": 0.16}}, {"transition": "(-1/-2)", "from_the_vacuum_eV": {"HSE06": -3.4, "screened hybrid": -3.45, "r²SCAN+rVV10": -3.47, "rev-vdW-DF2": -3.58, "r²SCAN+rVV10 with spin–orbit coupling": -3.47}, "above_the_valence_band_eV": {"HSE06": 2.06, "screened hybrid": 2.31, "r²SCAN+rVV10": 1.73, "rev-vdW-DF2": 1.57, "r²SCAN+rVV10 with spin–orbit coupling": 1.73}, "below_the_conduction_band_eV": {"HSE06": -0.47, "screened hybrid": -0.16, "r²SCAN+rVV10": -0.7, "rev-vdW-DF2": -0.79, "r²SCAN+rVV10 with spin–orbit coupling": -0.7}}], "agreement_of_the_methods": "HSE06, r²SCAN+rVV10 and rev-vdW-DF2 agree on the sign of the formation energy from the elements, and span 0.12 eV, or 5% of the largest. HSE06, screened hybrid, r²SCAN+rVV10 and rev-vdW-DF2 agree on its charge at mid-gap. From the vacuum, the 4 functionals' (+1/0) levels span 0.27 eV, or 17% of HSE06's gap. From the vacuum, the 4 functionals' (0/-1) levels span 0.26 eV, or 16% of HSE06's gap. From the vacuum, the 4 functionals' (-1/-2) levels span 0.18 eV, or 11% of HSE06's gap.", "states": [{"charge": 1, "method": "HSE06", "net_spin_μB": 1, "structure": "One Re lies 0.22 Å inwards and 0.78 Å sideways from a site of P, with 6 P at 2.28, 2.30, 2.32, 2.50, 2.65 and 2.69 Å. The sheet bends by 0.6 Å across the cell.", "largest_moments_μB": ["Re 0.65", "P 0.13", "P 0.10", "P 0.07"], "Bader_charges_e": ["Re +0.52"], "one_electron_levels_in_the_gap_eV": {"HSE06": ["0.61: up, empty, 70% on P, 30% on Re", "1.45: up, empty, 86% on P, 14% on Re", "1.54: up, empty, 93% on P, 7% on Re", "0.67: down, empty, 60% on P, 40% on Re", "0.82: down, empty, 67% on P, 33% on Re", "1.52: down, empty, 91% on P, 9% on Re", "1.57: down, empty, 93% on P, 7% on Re"], "r²SCAN+rVV10 with spin–orbit coupling": ["0.21: empty", "0.27: empty", "0.44: empty", "1.00: empty"]}, "charge_correction_eV": 0.6, "nearest_atoms": ["Re 0.00 0.00 0.35", "P 1.64 1.60 0.60", "P -1.49 1.76 0.66", "P 0.22 0.00 -1.92", "P -1.35 -2.09 0.61", "P 1.63 -2.08 0.37", "P -1.50 -1.32 -1.45", "P 1.83 -1.57 -1.82"]}, {"charge": 0, "method": "HSE06", "net_spin_μB": 2, "structure": "One Re lies 0.70 Å sideways from a site of P, with 5 P at 2.32 (×3) and 2.63 (×2) Å. The sheet bends by 0.6 Å across the cell.", "largest_moments_μB": ["Re 1.37", "P 0.12", "P 0.12", "P 0.06", "P 0.06", "P 0.06", "P 0.06"], "Bader_charges_e": ["Re +0.53"], "one_electron_levels_in_the_gap_eV": {"HSE06": ["1.32: down, empty, 64% on P, 36% on Re", "1.47: down, empty, 54% on P, 46% on Re"], "r²SCAN+rVV10 with spin–orbit coupling": ["0.74: empty", "0.92: empty"]}, "nearest_atoms": ["Re 0.00 0.00 0.48", "P -1.59 1.69 0.65", "P 1.59 1.69 0.65", "P 0.00 -0.12 -1.82", "P 1.51 -2.14 0.36", "P -1.51 -2.14 0.36", "P 1.69 -1.59 -1.80", "P -1.69 -1.59 -1.80"], "next_states_found": [{"higher_by_eV": {"HSE06": 0.0}, "net_spin_μB": 0, "structure": "One Re lies 0.12 Å inwards and 0.83 Å sideways from a site of P, with 6 P at 2.28, 2.35, 2.38, 2.43, 2.56 and 2.63 Å. The sheet bends by 0.6 Å across the cell."}, {"higher_by_eV": {"HSE06": 0.28}, "net_spin_μB": 0, "structure": "One P lies 0.95 Å outwards and 0.71 Å sideways from a site of P, with 1 Re at 2.15 Å and 1 P at 2.25 Å. From it, that site's other neighbours are 1 P at 3.26 Å. One Re lies 1.13 Å inwards and 0.25 Å sideways from a site of P, with 6 P at 2.15, 2.26, 2.45 (×2), 2.51 and 2.65 Å. A site of P is empty, and around it P–P is 3.15 Å, against 3.28 Å in the perfect sheet. Those two sites are 2.24 Å apart. The sheet bends by 0.6 Å across the cell."}]}, {"charge": -1, "method": "HSE06", "net_spin_μB": 1, "structure": "One P lies 1.04 Å outwards and 0.60 Å sideways from a site of P, with 1 Re at 2.16 Å and 1 P at 2.22 Å. From it, that site's other neighbours are 1 P at 3.18 Å. One Re lies 1.01 Å inwards and 0.66 Å sideways from a site of P, with 6 P at 2.16, 2.39, 2.43, 2.45, 2.48 and 2.66 Å. Those two sites are 2.24 Å apart. The sheet bends by 0.4 Å across the cell.", "largest_moments_μB": ["Re 0.57", "P 0.08", "P 0.07", "P 0.06"], "Bader_charges_e": ["P +0.03", "Re +0.51"], "one_electron_levels_in_the_gap_eV": {"HSE06": ["0.11: up, filled, 94% on P, 6% on Re", "0.32: up, filled, 76% on P, 24% on Re", "0.15: down, filled, 94% on P, 6% on Re", "1.43: down, empty, 71% on P, 29% on Re"], "r²SCAN+rVV10 with spin–orbit coupling": ["0.27: filled", "0.85: empty"]}, "charge_correction_eV": 0.6, "nearest_atoms": ["P -0.30 0.04 -2.40", "Re 0.00 -0.17 -0.26", "P 1.57 1.47 0.63", "P -1.47 1.57 0.65", "P 1.76 -1.82 -0.83", "P -1.64 -1.62 -1.78", "P -1.14 -2.18 0.36", "P -1.58 2.75 -1.25", "P -3.41 -0.31 -1.59", "P 3.47 0.40 0.82", "P 3.48 -0.53 -1.17", "P -3.26 0.37 0.52"], "next_states_found": [{"higher_by_eV": {"HSE06": 0.08}, "net_spin_μB": 1, "structure": "One Re lies 0.09 Å outwards and 0.78 Å sideways from a site of P, with 5 P at 2.33, 2.35 (×2), 2.47 and 2.53 Å. The sheet bends by 0.7 Å across the cell."}]}, {"charge": -2, "method": "HSE06", "net_spin_μB": 0, "structure": "One P lies 1.27 Å outwards and 0.51 Å sideways from a site of P, with 1 Re at 2.16 Å and 1 P at 2.23 Å. From it, that site's other neighbours are 1 P at 3.17 Å. One P lies 0.35 Å inwards and 0.96 Å sideways from a site of P, with 2 P at 2.19 and 2.29 Å and 1 Re at 2.34 Å. From it, that site's other neighbours are 1 P at 3.05 Å. One Re lies 0.81 Å inwards and 0.34 Å sideways from a site of P, with 6 P at 2.16, 2.34, 2.44, 2.46 (×2) and 2.66 Å. A site of P is empty, and around it P–P is 3.05 Å, against 3.28 Å in the perfect sheet. The sheet bends by 0.4 Å across the cell.", "Bader_charges_e": ["P -0.05", "P +0.03", "Re +0.48"], "one_electron_levels_in_the_gap_eV": {"HSE06": ["0.06: filled, 87% on P, 14% on Re", "0.17: filled, 98% on P", "0.31: filled, 89% on P, 11% on Re", "0.66: filled, 88% on P, 13% on Re"], "r²SCAN+rVV10 with spin–orbit coupling": ["0.06 (×2): filled", "0.27 (×2): filled", "0.56 (×2): filled"]}, "charge_correction_eV": 2.39, "nearest_atoms": ["P -0.13 0.25 -2.62", "P -0.83 -1.45 0.43", "Re 0.32 0.35 -0.52", "P 1.83 1.93 0.64", "P 0.27 -3.40 0.88", "P -1.21 1.99 0.49", "P -2.89 -3.64 0.91", "P 2.03 -1.35 -0.94", "P -1.44 -1.27 -1.67", "P -3.02 0.78 0.50", "P 2.13 -2.23 1.07", "P 1.94 3.04 -1.30", "P -4.56 -2.26 0.77", "P -3.22 0.01 -1.56", "P 3.72 0.82 0.77", "P -1.38 3.18 -1.39"], "next_states_found": [{"higher_by_eV": {"HSE06": 0.23}, "net_spin_μB": 2, "structure": "One P lies 1.08 Å outwards and 0.35 Å sideways from a site of P, with 2 P at 2.19 Å and 1 Re at 2.49 Å. One Re lies 0.80 Å inwards and 1.22 Å sideways from a site of P, with 7 P at 2.43 (×2), 2.49 (×3) and 2.54 (×2) Å. Those two sites are 2.24 Å apart. Of the host's atoms, these have drawn apart: P–P from 2.23 to 3.19 Å (×2). The sheet bends by 0.6 Å across the cell."}]}], "lowest_neutral_shapes_of_the_search": [{"method": "r²SCAN+rVV10, roughly, in the small cell", "above_the_lowest_eV": 0.0, "net_spin_μB": 2, "structure": "One Re lies 0.08 Å inwards and 0.64 Å sideways from a site of P, with 5 P at 2.30 (×3) and 2.73 (×2) Å. The sheet bends by 0.3 Å across the cell."}, {"method": "r²SCAN+rVV10, roughly, in the small cell", "above_the_lowest_eV": 0.01, "net_spin_μB": 0, "structure": "One Re lies 0.13 Å inwards and 0.80 Å sideways from a site of P, with 6 P at 2.28, 2.34, 2.36, 2.48 and 2.63 (×2) Å. The sheet bends by 0.4 Å across the cell."}, {"method": "r²SCAN+rVV10, roughly, in the small cell", "above_the_lowest_eV": 0.14, "net_spin_μB": 0, "structure": "One P lies 0.85 Å outwards and 0.82 Å sideways from a site of P, with 1 Re at 2.17 Å and 1 P at 2.25 Å. From it, that site's other neighbours are 1 P at 3.24 Å. One Re lies 0.86 Å inwards and 0.66 Å sideways from a site of P, with 6 P at 2.17, 2.29, 2.45, 2.47, 2.53 and 2.64 Å. Those two sites are 2.26 Å apart. The sheet bends by 0.2 Å across the cell."}], "run_times": ["r²SCAN+rVV10 single point in our DFT code (48 atoms): 12 s on 4 vCPUs (AMD EPYC).", "r²SCAN+rVV10 rough relaxations of the search, up to eight in turn, in our DFT code, 20 runs (48 atoms): 62 to 996 s each on 4 vCPUs (AMD EPYC 9755).", "relaxations with a learned potential, and not DFT (48 atoms): 9 s on one shared H100.", "r²SCAN+rVV10 single point in our DFT code, 7 runs (144 atoms): 32 to 191 s each on 16 vCPUs (AMD EPYC, AMD EPYC 9755).", "r²SCAN+rVV10 relaxation in our DFT code, 11 runs (144 atoms): 218 to 547 s each on 16 vCPUs (AMD EPYC 9755).", "HSE06 single point in our DFT code (144 atoms): 13 s on one H200.", "HSE06 relaxation in our DFT code, 16 runs (144 atoms): 15 to 39 s each on one H100.", "HSE06 search for a lower electronic state in our DFT code, 7 runs (144 atoms): 30 to 47 s each on one H100.", "r²SCAN+rVV10 search for a lower electronic state in our DFT code, 6 runs (144 atoms): 278 to 1,156 s each on 16 vCPUs (AMD EPYC 9755).", "screened hybrid single point in our DFT code (144 atoms): 35 s on one H200.", "screened hybrid single point with a search for a lower electronic state in our DFT code, 5 runs (144 atoms): 43 to 108 s each on one H100.", "rev-vdW-DF2 single point in our DFT code (144 atoms): 20 s on 16 vCPUs (AMD EPYC).", "rev-vdW-DF2 relaxation with a search for a lower electronic state in our DFT code, 5 runs (144 atoms): 196 to 439 s each on 16 vCPUs (AMD EPYC 9755).", "r²SCAN+rVV10 spin–orbit single point in our DFT code (144 atoms): 10 s on one H100.", "r²SCAN+rVV10 spin–orbit single point with a search for a lower electronic state in our DFT code, 5 runs (144 atoms): 16 to 32 s each on one H100."]}